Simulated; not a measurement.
{"material": "amorphous SiO₂/largely crystalline HfO₂ with an oxide layer of 50% B and 50% Ce", "family": "dipole layers between amorphous silica and largely crystalline hafnia", "design": {"dopant": "B", "codopant": "Ce", "share": 50}, "added_cations_1e14_per_cm2": {"B": 3.63, "Ce": 3.63}, "method": "Learned potentials made this structure. NEP89 quenched the two films, and PET-MAD relaxed them, and then, with every mass set to 25 u, melted the middle of the stack at 5000 K, held it at 3200 K for 4.5 ps, cooled it to 1400 K in 9 ps and then to 100 K, and relaxed it. r²SCAN at 500 eV (PAW, Γ point, dipole correction) then relaxed it for up to 12 steps, towards 0.12 eV/Å. Atoms tagged 0 stayed where the potentials put them, and those tagged 2 moved as one body. The undoped stacks' and crystalline oxides' values were calculated beforehand in the DFT code, with the same PAW files. A threshold shift is the vacuum step of a blank, which is the same stack with a layer of HfO₂, less this stack's.", "check_against_measurements": "This method missed its check: for six elements, differences between mean shifts were 0.32 V off, where 0.25 was allowed and predicting no change gives 0.44. That supports a large change's direction, and not its size. The other quantities are unchecked. No measured shift was compared for B. No measured shift was compared for Ce.", "limits": "There is no silicon channel, gate metal or fixed charge, and the layer was put at the interface by hand. The potentials have no explicit long-range electrostatics. PET-MAD's energies favour large dipoles more than r²SCAN's do, so it probably exaggerates differences between layers. The slab's free faces can set its gap. The melt's height is fixed by an assumed volume for each oxide, which the added thickness mostly repeats.", "note": "This is one small glass. Its step scatters from glass to glass by 0.6 to 1.2 V, depending on the layer, so only the mean of many is a prediction. A state's shares are as the DFT code divides it among the atoms, and another division would give other shares.", "zero_of_the_shifts": "The blank only adds HfO₂ to HfO₂, which should shift nothing, yet its vacuum step lies 0.26 ± 0.05 V from that of the stack with no layer, for an unknown cause. So the zero of these shifts is unsure by about that much, and those from the blank were mostly more negative than the measured ones.", "threshold_shift_of_all_cells_V": {"mean": -0.518, "standard_error": 0.064, "cells": 124, "mean_from_the_stack_with_no_layer": -0.257}, "r2SCAN": {"vacuum_step_hafnia_less_silica_eV": -0.631, "slab_gap_eV": 0.78, "highest_filled_state_shares": {"O": 0.95, "Si": 0.0, "Hf": 0.05, "Ce": 0.0, "B": 0.0}, "lowest_empty_state_shares": {"O": 0.04, "Si": 0.0, "Hf": 0.0, "Ce": 0.96, "B": 0.0}, "threshold_shift_V": -0.962, "largest_force_left_eV_per_angstrom": 0.584, "dopants": {"B": {"effective_coordination_number": 2.96, "oxygen_bond_angstrom": 1.373, "share_of_its_oxygens_on_Si": 0.0, "share_of_its_oxygens_on_Hf": 0.83}, "Ce": {"effective_coordination_number": 5.17, "oxygen_bond_angstrom": 2.248, "share_of_its_oxygens_on_Si": 0.29, "share_of_its_oxygens_on_Hf": 0.67}}, "Si_O_Si_bridges": 45, "oxygens_on_one_Si": 6, "O_O_bonds": 0}, "structure_from_the_learned_potentials": {"cell_angstrom": [10.5, 10.5, 29.0], "elements": "O O O Si O Si O Si O O O Si Si O Si O Si O O Si O O O Si Si O O O Si Si O Si O Si O Si O Si O Si O O Si O Si O O O O Si O O O O O O O O O O Si O Si O Si O O O O O Si O O O O O Hf O Hf Hf Hf Hf O O O O Hf O O Hf O O Hf O O Hf O O Hf O O O Hf O O O O Hf O Hf Hf O O O Hf O Hf O Hf O Hf O O Hf O O O O O O O O O O Hf Hf O Hf O Hf O O Hf O Ce B O Ce O O B O Ce O O O B O O Ce O O O O O B", "tags": "0001011001011100000101101101110001101010100110110100101011000011010100011111211122112121222222122211211121212212221112121112222121121121221221121111111111111111111111", "positions_angstrom": [[5.747, 2.725, 7.61], [1.735, 3.892, 5.642], [0.318, 4.396, 7.788], [6.22, 3.139, 9.089], [6.294, 5.914, 7.47], [5.112, 4.189, 11.572], [1.243, 3.778, 10.336], [0.259, 4.372, 6.161], [9.318, 0.576, 5.38], [8.628, 6.34, 12.278], [5.131, 6.697, 5.374], [9.676, 9.704, 10.694], [0.636, 4.955, 9.305], [0.86, 1.637, 12.066], [8.843, 1.992, 6.04], [10.344, 5.91, 5.758], [7.461, 5.685, 8.572], [9.013, 8.357, 6.02], [1.593, 8.544, 7.744], [6.581, 9.147, 11.044], [6.5, 4.325, 5.419], [5.58, 8.983, 9.792], [9.979, 9.948, 12.255], [5.953, 2.95, 6.021], [1.509, 7.966, 9.263], [6.436, 7.8, 11.976], [3.918, 0.04, 8.607], [9.858, 5.472, 10.184], [9.999, 5.612, 11.814], [4.194, 8.949, 8.973], [9.634, 3.344, 5.55], [9.035, 6.769, 6.222], [1.346, 0.962, 8.412], [0.948, 3.241, 11.891], [3.404, 0.86, 15.103], [6.416, 5.857, 5.841], [0.24, 8.611, 10.069], [2.049, 9.017, 6.261], [6.584, 1.825, 9.968], [10.226, 0.905, 8.443], [7.184, 6.456, 9.951], [4.352, 7.884, 7.713], [3.193, 3.701, 6.37], [1.51, 6.331, 9.174], [7.163, 6.392, 11.568], [0.735, 9.336, 5.404], [2.946, 8.431, 9.895], [6.488, 4.989, 12.04], [9.304, 1.963, 7.609], [6.439, 1.618, 11.58], [8.743, 6.346, 7.795], [9.842, 10.011, 7.716], [9.776, 1.416, 14.157], [4.4, 3.028, 5.457], [8.128, 9.215, 10.554], [3.531, 5.275, 6.851], [5.13, 4.019, 9.934], [3.946, 5.121, 12.12], [7.236, 1.981, 5.705], [2.794, 10.474, 6.369], [9.833, 9.723, 6.116], [7.792, 6.409, 5.266], [0.249, 0.561, 13.163], [5.235, 2.624, 12.096], [3.943, 6.858, 6.477], [9.768, 0.669, 9.965], [7.516, 4.09, 8.889], [0.837, 6.218, 12.432], [2.828, 7.73, 5.664], [3.059, 2.506, 7.492], [2.815, 0.906, 7.722], [6.168, 0.014, 11.887], [1.73, 3.107, 20.005], [4.04, 4.557, 17.672], [3.084, 0.879, 18.799], [9.099, 8.522, 20.028], [0.376, 5.588, 23.303], [1.911, 3.738, 13.078], [4.924, 1.723, 18.792], [0.363, 8.78, 19.016], [2.127, 8.253, 22.198], [7.374, 5.589, 23.303], [6.512, 5.67, 16.284], [9.856, 2.149, 17.0], [7.376, 6.842, 21.72], [7.082, 8.208, 17.738], [9.125, 8.252, 22.201], [5.462, 10.404, 19.032], [7.373, 4.118, 21.915], [5.622, 3.002, 22.205], [0.374, 9.368, 21.915], [9.123, 4.441, 23.73], [7.376, 0.337, 23.309], [7.373, 1.591, 21.727], [9.874, 8.838, 17.14], [0.375, 0.336, 23.31], [5.629, 9.69, 23.731], [2.125, 4.439, 23.733], [1.307, 1.953, 18.448], [9.171, 3.92, 20.048], [7.378, 9.37, 21.912], [6.142, 5.553, 19.449], [7.229, 3.995, 19.586], [7.757, 2.029, 12.385], [5.62, 1.634, 23.682], [0.263, 6.672, 18.575], [2.123, 6.882, 23.671], [9.074, 0.227, 17.152], [5.625, 6.884, 23.673], [3.874, 5.589, 23.301], [3.661, 9.278, 18.583], [3.871, 4.116, 21.913], [9.123, 9.688, 23.733], [9.126, 1.632, 23.682], [0.645, 4.903, 19.804], [7.983, 0.269, 18.698], [5.701, 3.907, 16.344], [2.122, 1.629, 23.684], [5.722, 7.458, 16.573], [5.622, 4.443, 23.727], [2.516, 9.338, 15.29], [0.428, 3.944, 17.952], [5.381, 8.142, 20.086], [2.123, 2.999, 22.208], [0.374, 6.841, 21.718], [3.875, 6.842, 21.718], [2.127, 9.687, 23.728], [4.192, 7.318, 17.969], [9.127, 6.882, 23.675], [9.633, 4.358, 15.955], [2.216, 8.597, 19.911], [0.374, 1.589, 21.726], [7.534, 0.297, 15.83], [6.656, 3.018, 17.918], [9.123, 3.001, 22.207], [4.298, 6.257, 19.664], [3.872, 1.59, 21.726], [5.628, 8.253, 22.199], [5.619, 2.942, 20.177], [3.877, 0.336, 23.309], [3.879, 9.369, 21.915], [6.136, 8.462, 14.755], [7.191, 9.11, 19.449], [0.375, 4.116, 21.916], [2.616, 5.611, 13.736], [10.085, 3.518, 16.92], [0.238, 0.293, 18.693], [8.51, 3.049, 14.089], [2.113, 5.416, 16.325], [1.218, 10.263, 14.154], [3.336, 1.713, 16.15], [3.886, 4.263, 15.362], [0.306, 6.693, 16.455], [4.494, 9.432, 16.564], [1.472, 7.584, 14.958], [4.07, 9.174, 13.853], [3.27, 4.732, 16.542], [2.218, 2.221, 16.679], [2.022, 9.079, 17.301], [5.666, 0.271, 15.059], [9.972, 3.986, 12.293], [6.567, 2.808, 14.902], [2.437, 5.621, 19.866], [4.626, 1.924, 16.738], [4.33, 6.985, 14.761], [4.856, 8.149, 14.287]]}, "structure_after_r2SCAN": {"cell_angstrom": [10.5, 10.5, 29.0], "elements": "O O O Si O Si O Si O O O Si Si O Si O Si O O Si O O O Si Si O O O Si Si O Si O Si O Si O Si O Si O O Si O Si O O O O Si O O O O O O O O O O Si O Si O Si O O O O O Si O O O O O Hf O Hf Hf Hf Hf O O O O Hf O O Hf O O Hf O O Hf O O Hf O O O Hf O O O O Hf O Hf Hf O O O Hf O Hf O Hf O Hf O O Hf O O O O O O O O O O Hf Hf O Hf O Hf O O Hf O Ce B O Ce O O B O Ce O O O B O O Ce O O O O O B", "tags": "0001011001011100000101101101110001101010100110110100101011000011010100011111211122112121222222122211211121212212221112121112222121121121221221121111111111111111111111", "positions_angstrom": [[5.747, 2.725, 7.61], [1.735, 3.892, 5.642], [0.318, 4.396, 7.788], [6.245, 3.12, 9.07], [6.294, 5.914, 7.47], [5.109, 4.123, 11.533], [1.193, 3.813, 10.322], [0.259, 4.372, 6.161], [9.318, 0.576, 5.38], [8.552, 6.372, 12.243], [5.131, 6.697, 5.374], [9.65, 9.673, 10.645], [0.602, 4.978, 9.289], [0.717, 1.704, 12.017], [8.843, 1.992, 6.04], [10.344, 5.91, 5.758], [7.461, 5.685, 8.572], [9.013, 8.357, 6.02], [1.593, 8.544, 7.744], [6.596, 9.123, 10.972], [6.5, 4.325, 5.419], [5.594, 8.983, 9.731], [9.884, 9.937, 12.212], [5.953, 2.95, 6.021], [1.518, 7.969, 9.259], [6.36, 7.803, 11.928], [3.918, 0.04, 8.607], [9.787, 5.486, 10.119], [9.889, 5.621, 11.747], [4.191, 8.951, 8.958], [9.634, 3.344, 5.55], [9.035, 6.769, 6.222], [1.346, 0.962, 8.412], [0.867, 3.298, 11.87], [3.302, 1.034, 14.902], [6.416, 5.857, 5.841], [0.254, 8.614, 10.056], [2.049, 9.017, 6.261], [6.687, 1.813, 9.911], [10.226, 0.905, 8.443], [7.134, 6.462, 9.929], [4.352, 7.884, 7.713], [3.193, 3.701, 6.37], [1.494, 6.339, 9.182], [7.086, 6.394, 11.541], [0.735, 9.336, 5.404], [2.957, 8.418, 9.896], [6.433, 4.989, 11.998], [9.304, 1.963, 7.609], [6.552, 1.59, 11.507], [8.743, 6.346, 7.795], [9.842, 10.011, 7.716], [9.997, 1.11, 14.324], [4.4, 3.028, 5.457], [8.135, 9.116, 10.468], [3.531, 5.275, 6.851], [5.119, 3.939, 9.906], [3.895, 5.033, 12.002], [7.236, 1.981, 5.705], [2.794, 10.474, 6.369], [9.833, 9.723, 6.116], [7.792, 6.409, 5.266], [0.317, 0.484, 13.044], [5.323, 2.557, 12.059], [3.943, 6.858, 6.477], [9.738, 0.649, 9.947], [7.516, 4.09, 8.889], [0.721, 6.274, 12.323], [2.828, 7.73, 5.664], [3.059, 2.506, 7.492], [2.815, 0.906, 7.722], [6.265, 0.007, 11.785], [1.762, 3.563, 19.528], [4.007, 4.91, 17.349], [3.07, 1.249, 18.404], [9.12, 9.022, 19.498], [0.328, 6.078, 22.768], [1.797, 3.842, 13.054], [4.862, 2.228, 18.425], [0.403, 9.119, 18.465], [2.079, 8.742, 21.663], [7.327, 6.079, 22.768], [6.483, 6.018, 15.753], [9.538, 2.608, 16.351], [7.329, 7.331, 21.184], [7.157, 8.53, 17.339], [9.077, 8.742, 21.666], [5.527, 10.968, 18.697], [7.326, 4.607, 21.38], [5.575, 3.491, 21.67], [0.327, 9.857, 21.38], [9.076, 4.931, 23.195], [7.329, 0.826, 22.774], [7.325, 2.08, 21.192], [9.941, 9.106, 16.525], [0.328, 0.826, 22.774], [5.582, 10.179, 23.196], [2.078, 4.929, 23.198], [1.336, 2.288, 18.09], [9.109, 4.433, 19.538], [7.33, 9.86, 21.377], [6.171, 6.12, 18.732], [7.175, 4.551, 19.1], [7.859, 1.957, 12.355], [5.572, 2.123, 23.147], [0.157, 7.027, 18.077], [2.076, 7.371, 23.136], [9.232, 0.521, 16.452], [5.577, 7.374, 23.138], [3.826, 6.078, 22.766], [3.761, 9.683, 18.276], [3.824, 4.605, 21.378], [9.075, 10.178, 23.198], [9.079, 2.121, 23.147], [0.584, 5.314, 19.299], [8.016, 0.583, 17.924], [5.685, 4.279, 15.946], [2.075, 2.119, 23.149], [5.748, 7.77, 16.292], [5.575, 4.933, 23.192], [2.714, 9.382, 14.988], [0.32, 4.168, 17.534], [5.287, 8.638, 19.517], [2.075, 3.488, 21.673], [0.327, 7.33, 21.183], [3.828, 7.331, 21.183], [2.08, 10.176, 23.194], [4.09, 7.672, 17.53], [9.08, 7.372, 23.14], [9.591, 4.816, 15.54], [2.176, 9.026, 19.456], [0.327, 2.078, 21.191], [7.609, 0.817, 15.201], [6.623, 3.413, 17.518], [9.075, 3.491, 21.672], [4.23, 6.594, 19.178], [3.824, 2.08, 21.191], [5.58, 8.742, 21.664], [5.481, 3.621, 19.67], [3.83, 0.826, 22.774], [3.832, 9.858, 21.38], [6.247, 8.754, 14.502], [7.229, 9.617, 18.942], [0.327, 4.606, 21.381], [2.559, 5.79, 13.508], [9.984, 3.905, 16.478], [0.207, 0.653, 18.035], [8.619, 2.876, 14.106], [2.022, 5.669, 16.0], [1.543, 10.157, 13.624], [3.262, 2.004, 15.835], [3.866, 4.649, 15.039], [0.111, 6.968, 15.945], [4.635, 9.791, 16.291], [1.445, 7.738, 14.614], [4.334, 9.676, 13.482], [3.211, 5.07, 16.231], [2.159, 2.609, 16.304], [2.085, 9.428, 16.913], [5.623, 0.659, 14.744], [9.877, 4.02, 12.244], [6.576, 3.16, 14.553], [2.346, 6.096, 19.36], [4.562, 2.311, 16.348], [4.164, 7.606, 14.511], [4.99, 8.59, 13.976]]}, "run_times": ["melt and quench of 2 cells with the learned potential PET-MAD, 64 runs (166 atoms): 3,548 to 6,232 s each on 4 vCPUs (AMD EPYC, Intel Xeon).", "r²SCAN relaxation, 127 runs (166 atoms): 503 to 9,206 s each on 16 vCPUs (AMD EPYC, Intel Xeon).", "HSE06 single point, 4 runs (166 atoms): 653 to 1,732 s each on 16 vCPUs (AMD EPYC, Intel Xeon)."]}